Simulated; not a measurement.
{"formula": "Mg6CrS8", "space_group": "Fm-3m", "property": "Bader charges", "method": {"name": "r²SCAN, with Bader's analysis of the density", "program": "our DFT code", "known_error": "In our tests on over 100 crystals, our DFT code's and VASP's mean charges of an element differed by 0.01 e in the median, and by about 0.3 e at most, in perchlorates, where our DFT code's match a calculation with all the electrons."}, "notes": ["Sites are numbered by element in the order of the structure's list, and are given only where an element's atoms differ by 0.05 e or more.", "A Bader charge is not an oxidation state: in a salt it's usually smaller, and in an alloy it also counts how the atoms share the space.", "Our own script averages the atoms' charges, and gives any maximum of the density on a bond between two like atoms of a non-metal or metalloid to those atoms.", "Electrons between the atoms, as in an electride, count as an atom's unless the density has a maximum there.", "The remaining notes are on the crystal's structure and ground state.", "Without a U, r²SCAN can turn an insulating sulfide or selenide with moments into a metal, as r²SCAN did GaV₄S₈ in our tests, though most such metals had no gap in HSE06 either.", "r²SCAN can give a metal moments that are too large, or that the real one lacks, and can choose the wrong order."], "caution": "The crystal's structure or ground state is in some doubt; see the notes after the results.", "values": {"mean_charges_e": {"Mg": 1.71, "Cr": 1.42, "S": -1.46}, "charges_of_unlike_sites_e": {"S1": -1.66, "S2": -1.39}, "mean_basin_volumes_Å3": {"Mg": 5.6, "Cr": 9.6, "S": 28.9}}, "structure": {"cell": {"a": 10.315}, "sites": [["Mg", "24d", 0, 0.25, 0.25], ["Cr", "4a", 0, 0, 0], ["S", "8c", 0.25, 0.25, 0.25], ["S", "24e", 0.2359, 0, 0]], "relaxed_in": "r²SCAN", "starting_structure": "a calculated one from the Alexandria database"}, "ground_state": {"method": "r²SCAN", "program": "our DFT code", "energy_above_hull_meV_per_atom": 71, "magnetic_order": "ferromagnetic", "kind_of_order_is_decided_in_this_method": false}, "notes_on_the_results": {"notes": ["The remaining notes are on the crystal's structure and ground state.", "The magnetic order is undecided, since the lowest states are too close to rank with confidence.", "The ground state's Fermi level lies about 0.2 eV below a gap of about 2.1 eV, with 1 hole between them for every 15 atoms."]}, "run_times": {"this_property": ["Our DFT code, r²SCAN single point with Bader charges (15 atoms, 8×8×8 k-mesh, spin-polarised): 23 s on 16 vCPUs (AMD EPYC)."]}}